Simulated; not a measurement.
{"formula": "Cu2CdSnTe3S", "space_group": "Cm", "property": "point defect", "of": {"defect": "F on S's site"}, "method": {"name": "r²SCAN+rVV10 supercell at one k-point, searched from several starting structures in PBEsol, corrected for its size, and set against HSE06's band edges", "program": "VASP 6.6.1, with our DFT code for the band edges and the permittivity, and pydefect 0.10.1 for the correction"}, "notes": ["Charges from +1 to −1 were calculated, in a supercell of 48 atoms whose images lie 11.3 Å apart. There, at one mean-value k-point, away from Γ, VASP relaxed eleven defect structures with PBEsol, and then, with r²SCAN+rVV10, the best at each charge that the defect held. A relaxation stops, often at its first step in the second functional, once it is predicted to gain under 4 meV more in the first or 8 meV in the second, and that gain is counted. One that runs out of steps may have up to 50 meV left. The size correction (after Kumagai and Oba) uses a static permittivity of 12.5 to 14.3 by axis, from our DFT code's perturbation theory with r²SCAN. That functional gives this crystal a direct gap of only 0.22 eV, so the permittivity is a rough one, from a coarse k-mesh that avoids the points of high symmetry.", "F₂ is taken as no richer than at 1000 K and 1 bar, and all else is at 0 K.", "Only the nearest neighbours are listed, so longer bonds may be left out.", "The remaining notes are on the crystal's structure and ground state.", "The ground state's two gaps alone don't show whether spin–orbit coupling has inverted the bands.", "r²SCAN+rVV10 puts Cu's and Ag's filled d levels too high, so such a compound's gap is typically 0.6 to 1.1 eV too narrow, and can close."], "caution": "Some of these results are doubtful; see the notes after them.", "structure": {"cell": {"a": 8.544, "b": 8.569, "c": 7.3, "beta": 125.2}, "sites": [["Cu", "4b", 0, 0.2241, 0], ["Cd", "2a", 0.4687, 0, 0.4588], ["Sn", "2a", 0.0053, 0, 0.4693], ["Te", "2a", 0.6062, 0, 0.1873], ["Te", "4b", 0.1336, 0.25, 0.763], ["S", "2a", 0.101, 0, 0.2046]], "relaxed_in": "r²SCAN+rVV10", "starting_structure": "a calculated one from the Open Quantum Materials Database"}, "values": {"host_band_gap_eV": 0.73, "stable_charges": [1, -1], "transition_levels": [{"charges": "+1/-1", "above_valence_band_eV": 0.44, "below_conduction_band_eV": 0.28}], "formation_energy_with_fermi_level_at_valence_band_top_eV": {"+1": 1.18, "0": 1.82, "-1": 2.07}, "formation_energy_with_fermi_level_in_mid_gap_eV": 1.55, "growth_for_these_energies": {"favours_the_defect": "most", "chemical_potentials_from_elements_at_0_K_eV": {"F": -3.49, "S": -0.79}, "in_equilibrium_with": ["the phases into which the crystal would decompose, in its place", "elemental Cu", "solid SnTe from the Materials Project", "solid Cu₃SnS₄ from Alexandria", "solid Cu₅Sn₂Te₇ from the Materials Project", "solid SnF₂ from the Materials Project"]}}, "ground_state": {"method": "r²SCAN+rVV10", "program": "our DFT code", "energy_above_hull_meV_per_atom": 32, "magnetic_order": "none"}, "notes_on_the_results": {"notes": ["Aligned by the mean electrostatic potential, HSE06's valence-band top lies 0.44 eV below r²SCAN+rVV10's, and its conduction-band bottom 0.11 eV above r²SCAN+rVV10's, whose gap is 0.18 eV with the supercell's settings. These values leave out spin–orbit coupling, which narrows the ground state's gap by 0.08 eV. Unless it is said below, a deep level stays put while those edges move, so its depth changes by that edge's shift.", "The level (+1/−1) takes more than one electron at once (negative U), and there the charge 0 lies 0.20 eV higher.", "At a charge of +1, it has 1 Sn at 2.04 Å and 1 Cd at 2.37 Å, where S had 2 Cu at 2.28 Å, 1 Sn at 2.49 Å and 1 Cd at 2.57 Å (of which 2 Cu are now 3.61 to 3.70 Å away), and lies 0.9 Å off the site, and 2 Cu atoms have moved 0.8 to 0.9 Å away from the defect's site. At a charge of −1, it has 1 Cu at 2.08 Å, 1 Cd at 2.20 Å and 1 Sn at 2.58 Å, where S had 2 Cu at 2.28 Å, 1 Sn at 2.49 Å and 1 Cd at 2.57 Å (of which 1 Cu is now 3.84 Å away), and lies 1.1 Å off the site, and one Cu atom has moved 0.8 Å away from the defect's site.", "These energies put the crystal 32 meV per atom above its competing phases of other formulas, so it is taken as level with them, which narrows the chemical potentials' range or fixes them.", "The following capture's numbers are only for information, and aren't settled, since its level may in truth be shallow. At a charge of 0 the defect can capture an electron from the conduction-band bottom, which frees 0.48 eV. The atoms then move, by 8.6 amu^½ Å in mass-weighted distance, and give 0.71 eV to phonons, which is more than that, so it gives off no light. Of that relaxation, 0.03 eV is the correction for the cell's size, mostly for the ions' polarisation beyond it. The motion and its forces are only those within the cell. By the forces that set off that motion, the phonons' mean energy is 16 meV, and so the Huang–Rhys factor is 43. The two states' parabolas cross 0.02 eV up, which is the classical barrier to capture without light. Any error in HSE06's gap passes into these energies. This capture is at the level (0/−1), 0.24 eV above the valence-band top and 0.48 eV below the conduction-band bottom. That isn't among the levels above, since the state at a charge of 0 misses being stable by 0.20 eV where it comes nearest. In that state, with one unpaired electron and 51% of the atoms' spin on one Sn and two Te, it has 1 Sn at 2.16 Å and 1 Cd at 2.21 Å, where S had 2 Cu at 2.28 Å, 1 Sn at 2.49 Å and 1 Cd at 2.57 Å (of which 2 Cu are now 3.46 Å away), and lies 0.8 Å off the site, and 2 Cu atoms have moved 0.8 Å away from the defect's site.", "Not every starting structure settled in the search for a distortion that traps an electron at a charge of +1, so a lower state at a charge of 0 may have been missed."], "on_the_method": {"known_error": "Twenty donors' levels were 0.15 eV from measured ones on average, but the seven deeper than 0.1 eV were 0.4 off and the worst 1.4; formation energies were 0.5 eV off for Schottky and Frenkel pairs, nearly all in halides, and a like calculation of neutral oxygen vacancies was 0.8 eV off."}}, "run_times": {"this_property": ["Our DFT code, r²SCAN single point, 2 runs (8 atoms): 8 s (45 k-points) and 16 s (180 k-points) on 4 vCPUs (AMD EPYC).", "Our DFT code, r²SCAN single point with band energies (8 atoms, 5×5×5 k-mesh, bands at 172 k-points): 20 s on 16 vCPUs (AMD EPYC).", "Our DFT code, r²SCAN single point with band energies, 2 runs (8 atoms, 5×5×5 k-mesh): 13 s (bands at 10 k-points) and 15 s (bands at 15 k-points) on 4 vCPUs (AMD EPYC).", "Our DFT code, HSE06 single point with band energies, 2 runs (8 atoms, 75 k-points): 96 s (bands at 5 k-points) and 2.2 min (bands at 3 k-points) on 16 vCPUs.", "Our DFT code, HSE06 single point (8 atoms, 75 k-points): 1.9 min on 16 vCPUs (Intel Xeon).", "Our DFT code, r²SCAN single point with band energies (8 atoms, 100 k-points, bands at 4 k-points): 23 s on 4 vCPUs (Intel Xeon 6975P-C).", "Our DFT code, r²SCAN DFPT permittivity and Born charges with their ground state (8 atoms, 45 k-points): 7.6 min on 4 vCPUs (AMD EPYC 9R45).", "Our DFT code, r²SCAN DFPT Γ-point phonons with their ground state (8 atoms, 45 k-points): 41 min on 4 vCPUs (Intel Xeon 6975P-C).", "pydefect, finite-size charge corrections, 12 runs: 1 to 3 s each on 4 vCPUs (AMD EPYC), summing to 27 s.", "Its runs, timed or not, include those on the perfect crystal, and any on an element, but not those behind its hull of competing phases."]}}